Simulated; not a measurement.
{"formula": "Cs2RuBr5Cl", "space_group": "I4mm", "property": "orbital make-up of the electronic states", "method": {"name": "r²SCAN+rVV10, with Löwdin's projections of the states", "program": "our DFT code", "known_error": "In our tests on 61 crystals, our DFT code and VASP agreed within 0.05 eV on a centre and 1 point on a share nine times in ten, but another choice of orbitals often changes a share by 10 to 60% of itself, and typically moves a centre by 0.1 eV, or by 0.3 for an early metal's d and 0.7 for a metal's p."}, "notes": ["Our DFT code projects the states on free atoms' orbitals, made orthogonal by Löwdin's method, and our own script averages over energy, so counts and shares are approximate.", "A shell's centre is the mean energy of the middle 80% of its filled states, over all its element's atoms, and its marks are the means around their 10% and 90% points. Its count includes its share of the bonds, so a formally empty shell has one too.", "Energies are from the valence-band top, and states are counted down to −12 eV, or −17 for Cs 5p, Br 4p and Cl 3p. A shell may have gaps between its marks, so its centre is a mean and needn't be a level. Weight in a distant band can pull a mark far out, and the centre too.", "The shares of the highest filled and the lowest empty state are means over any states that are degenerate with them. Those within 0.3 eV can differ, since a flatter band nearby can outweigh that state.", "The rest of the states lies in shells that aren't named, such as most elements' outer s, or in no orbital, as between the atoms. Most metals' empty p shells aren't projected on, so their neighbours' counts and shares take in part of that weight.", "The empty d shell of Cs isn't projected on, so the other atoms' shares take in part of that weight.", "These states are calculated without spin–orbit coupling, which would split Br 4p and Cs 5p.", "The remaining notes are on the crystal's structure and ground state.", "Without a U, the gap in r²SCAN+rVV10 of a compound with moments on an open d shell can be several times too narrow.", "r²SCAN+rVV10 can choose the wrong magnetic order, or give one to a crystal that really has none."], "caution": "The crystal's structure or ground state is in some doubt; see the notes after the results.", "structure": {"cell": {"a": 7.527, "c": 10.282}, "sites": [["Cs", "4b", 0, 0.5, 0], ["Ru", "2a", 0, 0, 0.2492], ["Br", "2a", 0, 0, 0.4892], ["Br", "8c", 0.2362, 0.2362, 0.2499], ["Cl", "2a", 0, 0, 0.0234]], "relaxed_in": "r²SCAN+rVV10", "starting_structure": "a calculated one from the Alexandria database"}, "values": {"filled_shells": {"Cs 5p": {"electrons_per_atom": 6.0, "centre_eV": -7.17, "lower_mark_eV": -7.3, "upper_mark_eV": -6.8}, "Ru 4d": {"electrons_per_atom": 6.4, "centre_eV": -3.28, "lower_mark_eV": -4.8, "upper_mark_eV": -0.5}, "Br 4p": {"electrons_per_atom": 5.4, "centre_eV": -2.2, "lower_mark_eV": -4.2, "upper_mark_eV": -1.0}, "Cl 3p": {"electrons_per_atom": 5.4, "centre_eV": -3.01, "lower_mark_eV": -4.9, "upper_mark_eV": -1.4}}, "shares_within_0.3_eV_of_the_valence_band_top_percent": {"Ru 4d": 60, "Br 4p": 38, "the rest": 2}, "shares_within_0.3_eV_of_the_conduction_band_bottom_percent": {"Ru 4d": 71, "Br 4p": 20, "Cl 3p": 7, "the rest": 2}, "shares_of_the_highest_filled_state_percent": {"Ru 4d": 58, "Br 4p": 41, "the rest": 1}, "shares_of_the_lowest_empty_state_percent": {"Ru 4d": 72, "Br 4p": 18, "Cl 3p": 7, "the rest": 3}}, "ground_state": {"method": "r²SCAN+rVV10", "program": "our DFT code", "energy_above_hull_meV_per_atom": 3, "magnetic_order": "antiferromagnetic"}, "notes_on_the_results": {"notes": ["The highest energy at which Cs 5p holds most of the states is −7.01 eV, and the next band begins 1.80 eV above that.", "The remaining notes are on the crystal's structure and ground state.", "The ground state leaves out spin–orbit coupling, which is strong on Ru, and can change or remove the moments, and with them the order and any gap."]}, "run_times": {"this_property": ["Our DFT code, r²SCAN+rVV10 single point with density of states (18 atoms, 48 k-points, 384-point k-mesh for the density of states, spin-polarised): 1.8 min on 16 vCPUs (Intel Xeon)."]}}